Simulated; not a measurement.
{"what": "Modifying a surface, as before an etch: Cl replaced by F, on Si(111), with one Cl on each top Si atom", "coverage": "6 exchanges in the cell, which is 5.2 per nm², or 2/3 for each (1×1) cell of the unreconstructed face", "series": "The coverage changes, through 1, 3, 6 and 9 in the cell.", "method": "Plane-wave PAW DFT in our DFT code, with a smooth cutoff centred on 570 eV, a Γ-centred 3×3 mesh, a dipole correction, and Gaussian smearing of 0.02 eV, extrapolated to zero. Slabs and gases were relaxed in r²SCAN+rVV10. RPBE, rev-vdW-DF2 and HSE06 are single points on the r²SCAN+rVV10 structures and lattice, and of those only rev-vdW-DF2 has dispersion. The cell keeps the untreated lattice, so a modified layer can be strained. Energies have no zero-point, thermal or spin–orbit terms, and none is a barrier. Each slab's energy had a search for lower electronic states, spin-polarised ones included (a lighter one in HSE06). Each gas is the lowest of a few shapes, in each functional's own lowest spin, which needn't be the measured ground state.", "starting_surface": "Cl₉H₉Si₅₄, over 115.2 Å². The slab was cut from the bulk crystal, with 3 bilayers and an H-capped back. The lowest bilayer and its H are held.", "search": "Basin hopping with short anneals, on the learned potentials PET-MAD-XS and PET-MAD-S (1.6), which have no spin, tried 9,402 structures, with the added atoms on the surface, in its bonds and beneath it. The lowest structures on like materials were also tried here, first on a learned potential. The surface's own atoms could move, but none was added or lost beyond the exchange, which fixes only the net composition. A structure didn't count if a molecule had come off, if two like added atoms had bonded, if one lay among the held atoms, or if it stood over 6 Å above the starting top. DFT calculated 8 of them and relaxed 3, with PET-MAD-S choosing the optimiser's steps. The lowest in this cell needn't be the real surface's form, nor one that it can reach.", "known_errors": "This kind's check against measurements passed for structures, and missed for energies and levels. In r²SCAN+rVV10, 25 bond lengths of adatoms on metals, Si and Ge were off by a mean 1.3% (0.03 Å), and the commonest site was right in all 30 layers, though for I on Ni(100) the lowest structure was a rebuilt one, and not the measured overlayer. It overbound H, O, Cl and I on metals by a mean 12% of the bond to the free atom (0.41 eV in 14 cases, against a mark of 8%), and by 28% in the four with a halogen. On those 14, rev-vdW-DF2 erred by 12% and RPBE by 5%. They take the lowest calculated coverage, which can be below the measured one. In r²SCAN+rVV10, eight changes of a work function, ionisation energy or electron affinity were off by a mean 38% (0.51 eV, against a mark of 25%), and 11 of 12 measured signs were right. The largest error was 87% (2.6 eV), for O on diamond, where the search found a rebuilt layer that the real surface needn't have. No binding energy was checked on a semiconductor. Against nine measured enthalpies of reactions among main-group gases, the bare electronic energies were off by a mean 2% (0.16 eV) in r²SCAN+rVV10, 8% in RPBE, 5% in rev-vdW-DF2 and 2% in HSE06. Against four of tungsten's fluorides, which also lack spin–orbit coupling, r²SCAN+rVV10 overbound by a mean 7% (0.9 eV). Removal energies haven't been checked against measurements, and aren't etch rates. They can jump by several eV between coverages, with how well the hole heals. Of about 1,600 whose remaining atoms another calculation also reached, a fifth were over 10% lower with the rest in its lowest known form. RPBE's removal energies can be far below the others'. In one test each on Si, TiN and HfO₂, relaxing the slabs in RPBE at its own volume raised them by 1, 5 and 19% (up to 0.65 eV), which closed under a fifth of that difference. A second search, twice as hard and from another seed, ended over 0.05 eV a cell above or below the first in 3 of 78 plain overlayers, and in 33 of 76 rebuilt layers. Those 33 differed by a median 3% of the mean reaction energy (0.04 eV), and four by over 10%. On the same structures and one k-point, VASP differed from our DFT code by a mean 0.7% in both 173 reaction energies (0.01 eV) and 100 removal energies (0.03 eV).", "lowest_structure_in_r²SCAN+rVV10": "The added atoms lie on the surface, and break none of its back bonds.", "reaction_energies_eV (negative is downhill)": [{"reaction": "Cl(surface) + HF(g) → F(surface) + HCl(g)", "mean_from_the_starting_surface": {"r²SCAN+rVV10": -0.17, "RPBE": -0.3, "rev-vdW-DF2": -0.13, "HSE06": -0.22}, "methods_on_its_sign": "they agree", "mean_from_3_to_6_in_the_cell": {"r²SCAN+rVV10": -0.17, "RPBE": -0.27, "rev-vdW-DF2": -0.12, "HSE06": -0.2}}, {"reaction": "Cl(surface) + 1/2 F₂(g) → F(surface) + 1/2 Cl₂(g)", "mean_from_the_starting_surface": {"r²SCAN+rVV10": -2.03, "RPBE": -2.09, "rev-vdW-DF2": -1.98, "HSE06": -2.15}, "methods_on_its_sign": "they agree"}], "taking_off_an_atom": {"about": "The energy to take one atom of the surface into the gas, alone or with ligands from within 5 Å. PET-MAD-S ranked up to 12 unlike atoms that have enough within that reach, mostly with only their own and the nearest others, and DFT relaxed what the easiest of those left behind. That had no further search, so each value is an upper bound on its reaction's energy in this cell. A lone atom was taken from a modified site. Bonds and moves are net changes, since a like atom can drop into the hole. Only these products were tried.", "from_this_surface": [{"leaves_as": "SiF(g)", "its_unpaired_electrons_in_r²SCAN+rVV10": 1, "energy_eV": {"r²SCAN+rVV10": 6.16, "RPBE": 5.01, "rev-vdW-DF2": 5.5, "HSE06": 6.07}, "methods_on_the_sign": "they agree", "bonds_cut": {"Si–Si": 3}, "its_ligands": "It had 1 of its 1 ligand already.", "atoms_tried": 3, "largest_move_of_the_rest_Å": 0.15, "doubts": ["Some of these results are doubtful; see the notes after them."], "notes_on_the_results": {"doubts": ["It has little or no gap in r²SCAN+rVV10, and the mesh was chosen for a slab with one."]}}, {"leaves_as": "SiF₂(g)", "its_unpaired_electrons_in_r²SCAN+rVV10": 0, "energy_eV": {"r²SCAN+rVV10": 5.27, "RPBE": 3.96, "rev-vdW-DF2": 4.44, "HSE06": 5.14}, "methods_on_the_sign": "they agree", "bonds_cut": {"Si–F": 1, "Si–Si": 3}, "its_ligands": "It had 1 of its 2 ligands, and took 1 from other atoms.", "atoms_tried": 3, "largest_move_of_the_rest_Å": 0.54, "doubts": ["Some of these results are doubtful; see the notes after them."], "notes_on_the_results": {"doubts": ["It has little or no gap in r²SCAN+rVV10, and the mesh was chosen for a slab with one.", "In RPBE the program warned of: uncompensated moments.", "In rev-vdW-DF2 the program warned of: uncompensated moments."]}}, {"leaves_as": "SiF₄(g)", "its_unpaired_electrons_in_r²SCAN+rVV10": 0, "energy_eV": {"r²SCAN+rVV10": 4.87, "RPBE": 4.02, "rev-vdW-DF2": 4.67, "HSE06": 4.91}, "methods_on_the_sign": "they agree", "bonds_cut": {"Si–Si": 3, "Si–F": 3}, "its_ligands": "It had 1 of its 4 ligands, and took 3 from other atoms.", "atoms_tried": 2, "largest_move_of_the_rest_Å": 0.13, "doubts": ["Some of these results are doubtful; see the notes after them."], "notes_on_the_results": {"doubts": ["It has little or no gap in r²SCAN+rVV10, and the mesh was chosen for a slab with one."]}}], "from_the_starting_surface": [{"leaves_as": "SiCl(g)", "its_unpaired_electrons_in_r²SCAN+rVV10": 1, "energy_eV": {"r²SCAN+rVV10": 6.27, "RPBE": 4.87, "rev-vdW-DF2": 5.66, "HSE06": 6.05}, "methods_on_the_sign": "they agree", "bonds_cut": {"Si–Si": 3}, "its_ligands": "It had 1 of its 1 ligand already.", "atoms_tried": 1, "largest_move_of_the_rest_Å": 0.15, "doubts": ["Some of these results are doubtful; see the notes after them."], "notes_on_the_results": {"doubts": ["It has little or no gap in r²SCAN+rVV10, and the mesh was chosen for a slab with one."]}}]}, "the_modified_layer": {"about": "All in r²SCAN+rVV10, as means over each group. For the surface's own atoms, two numbers are the values before and after the modification. Bonds are judged by distance. A back bond joins two of the starting surface's atoms, other than H and terminal groups, and counts as broken once it's 25% longer or another atom has gone into it. ICOHP (more negative for a stronger covalent bond, and not a bond energy) and the bond order ICOBI come from our DFT code's own, still provisional projection, and compare only between bonds of the same elements. Bader's charges are left out where their basins are in doubt. Löwdin's depend on the projection, and show only trends.", "added_atoms": [{"atoms": "6 F, bonded to 1 Si", "height_over_those_Å": 1.6, "Bader_charge_e": -0.87, "Löwdin_charge_e": -0.46, "F–Si": {"length_Å": 1.603, "ICOHP_eV": -8.12, "ICOBI": 0.67}}], "lowest_and_highest_added_atom_over_the_starting_top_Å": [-0.47, -0.47], "mean_distance_to_the_nearest_like_added_atom_Å": {"F": 3.84}, "the_surface's_atoms": [{"atoms": "6 Si, bonded to 1 F of the added atoms", "rise_Å": -0.01, "Bader_charge_e": [0.71, 0.88], "change_of_Löwdin_charge_e": 0.33, "back_bonds_an_atom": {"before": 3.0, "kept": 3.0}, "kept_back_bonds": {"to": "Si", "length_Å": [2.349, 2.347], "ICOHP_eV": [-5.52, -5.68], "ICOBI": [0.897, 0.895]}}], "broken_back_bonds_in_the_cell": 0}, "levels_eV": {"about": "The edges are the highest filled and lowest empty levels on the mesh, from the vacuum over the top face. The whole slab's are often states of its untreated back, so the upper half's take only levels with a third or more of their weight above about the starting slab's middle, and can jump by 1 eV or more as a level crosses that share. They are a thin slab's, which may be surface states, and aren't the bulk's ionisation energy or electron affinity.", "edges": {"r²SCAN+rVV10": {"before": {"whole_slab": [-5.92, -4.73], "upper_half": [-5.92, -4.73]}, "after": {"whole_slab": [-6.37, -5.19], "upper_half": [-6.37, -5.19]}}, "HSE06": {"before": {"whole_slab": [-6.25, -4.63], "upper_half": [-6.25, -4.63]}, "after": {"whole_slab": [-6.74, -5.12], "upper_half": [-6.74, -5.12]}}}, "rise_of_the_vacuum_level_over_the_held_atoms'_potential": {"r²SCAN+rVV10": 0.46, "RPBE": 0.46, "rev-vdW-DF2": 0.47, "HSE06": 0.5}}, "other_structures": {"others_that_r²SCAN+rVV10_relaxed_to_within_0.01_to_0.2_eV_a_cell": 1, "some_with_other_sites_or_bonds (which needn't be the next lowest)": [{"r²SCAN+rVV10_energy_above_this_one_eV_a_cell": 0.45, "added_atoms": "6 F bonded to 1 Si. Broken bonds of the surface's own: 9. New ones: 9."}]}, "structure": {"about": "Relaxed in r²SCAN+rVV10, in Cartesian Å, and without its 45 deepest atoms.", "cell": [[11.531, 0.0, 0.0], [-5.766, 9.986, 0.0], [0.0, 0.0, 30.0]], "added": ["F 1.92 7.77 12.13", "F 5.76 1.11 12.13", "F 7.69 4.44 12.13", "F 5.76 7.77 12.13", "F 1.92 1.11 12.13", "F 0.00 4.44 12.13"], "others": ["Cl 3.84 4.44 12.59", "Cl 9.61 1.11 12.59", "Cl -1.92 7.77 12.59", "Si 1.92 7.77 10.53", "Si 5.76 7.77 10.53", "Si 1.92 1.11 10.53", "Si 5.76 1.11 10.53", "Si 7.69 4.44 10.53", "Si 0.00 4.44 10.53", "Si 3.84 4.44 10.52", "Si 9.61 1.11 10.52", "Si -1.92 7.77 10.52", "Si -3.84 8.88 9.77", "Si 1.92 5.55 9.77", "Si 7.69 2.22 9.77", "Si 0.00 8.88 9.77", "Si 5.76 5.55 9.77", "Si 0.00 2.22 9.77", "Si 3.84 8.88 9.77", "Si -1.92 5.55 9.77", "Si 3.84 2.22 9.77"]}, "run_times": ["r²SCAN+rVV10 relaxation of the starting surface in our DFT code, with other functionals' single points (72 atoms): 517 s on 16 vCPUs (AMD EPYC).", "r²SCAN+rVV10 relaxations of a gas in our DFT code, with other functionals' single points, 8 runs (2 to 5 atoms): 69 to 1,851 s each on 8 vCPUs (AMD EPYC).", "relaxations with the treatment undone, on the learned potential PET-MAD-S (1.6): 69 s on 16 vCPUs (Intel Xeon 6975P-C).", "r²SCAN+rVV10 relaxations of the surfaces that products leave behind, in our DFT code, with other functionals' single points, 2 runs (67 to 70 atoms): 2,754 to 15,588 s each on 16 vCPUs (Intel Xeon, Intel Xeon 6975P-C).", "HSE06 single points in our DFT code, from r²SCAN+rVV10's states (70 atoms): 55 s on one H100.", "basin hopping on the learned potentials PET-MAD-XS and PET-MAD-S (1.6), 2 runs (72 atoms): 695 to 783 s each on 16 vCPUs (AMD EPYC).", "r²SCAN+rVV10 relaxations of a coverage's candidates in our DFT code, with other functionals' single points (72 atoms): 3,068 s on 16 vCPUs (Intel Xeon).", "relaxations with a learned potential, and not DFT (72 atoms): 1 s on one shared H100.", "HSE06 single points in our DFT code, from r²SCAN+rVV10's states (67 atoms): 2,996 s on 32 vCPUs (AMD EPYC 9755).", "a look for atoms to remove, on the learned potential PET-MAD-S (1.6): 47 s on 16 vCPUs (AMD EPYC 9755)."]}